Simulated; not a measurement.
{"what": "Modifying a surface, as before an etch: OH replaced by F, on a rearranged form of amorphous InGaZnO₄ with OH", "coverage": "4 exchanges in the cell, which is 3.4 per nm²", "series": "The coverage changes, through 1, 2, 4, 6 and 8 in the cell.", "method": "Plane-wave PAW DFT in our DFT code, with a smooth cutoff centred on 570 eV, a Γ-centred 2×2 mesh, a dipole correction, and Gaussian smearing of 0.02 eV, extrapolated to zero. Slabs and gases were relaxed in r²SCAN+rVV10. RPBE, rev-vdW-DF2 and HSE06 are single points on the r²SCAN+rVV10 structures and lattice, and of those only rev-vdW-DF2 has dispersion. The cell keeps the untreated lattice, so a modified layer can be strained. Energies have no zero-point, thermal or spin–orbit terms, and none is a barrier. Each slab's energy had a search for lower electronic states, spin-polarised ones included (a lighter one in HSE06). Each gas is the lowest of a few shapes, in each functional's own lowest spin, which needn't be the measured ground state.", "starting_surface": "Ga₁₂In₁₂Zn₁₂H₁₄O₅₅, over 116.4 Å². The slab was cut from a glass that the learned potential PET-MAD-S 1.6 quenched from the melt, and that r²SCAN+rVV10 relaxed to zero stress. Its lower part is held, and carries three split water molecules. That potential placed the water, and annealed the slab, and r²SCAN+rVV10 then chose among several forms. This is one patch of 1.2 nm² of one glass, whose sites differ from each other and from other patches'. All that, and any count in its name, describes the surface as it was first made. A further search with nothing added, on learned potentials and then in DFT, found a rearranged form, which is the start here. Its energy against the first, in eV a cell, is -0.44 in r²SCAN+rVV10, -0.20 in RPBE and -0.43 in rev-vdW-DF2. Back bonds broken: 3 Ga–O, 2 In–O and 1 Zn–O. New ones: 2 In–O, 1 Ga–O and 1 Zn–O. A real surface needn't have this form.", "search": "Basin hopping with short anneals, on the learned potentials PET-MAD-XS and PET-MAD-S (1.6), which have no spin, tried 5,079 structures, with the added atoms on the surface, in its bonds and beneath it. The lowest from a search that began on the surface as it was first made was a start and a candidate too. The lowest structures from other starting surfaces and with other added elements were also tried here, first on a learned potential. The surface's own atoms could move, but none was added or lost beyond the exchange, which fixes only the net composition. A structure didn't count if a molecule had come off (but for a hydride that hydrogen bonds hold), if two like added atoms had bonded, if one lay among the held atoms, or if it stood over 6 Å above the starting top. DFT calculated 17 of them and relaxed 15, with PET-MAD-S choosing the optimiser's steps. The lowest in this cell needn't be the real surface's form, nor one that it can reach.", "known_errors": "This surface's values haven't been checked against measurements. On elemental metals, r²SCAN+rVV10 overbound 14 measured adatoms by a mean 12% of their bonds (0.41 eV), and RPBE erred by 5%. Against nine measured enthalpies of reactions among main-group gases, the bare electronic energies were off by a mean 2% (0.16 eV) in r²SCAN+rVV10, 8% in RPBE, 5% in rev-vdW-DF2 and 2% in HSE06. Against four of tungsten's fluorides, which also lack spin–orbit coupling, r²SCAN+rVV10 overbound by a mean 7% (0.9 eV). Removal energies haven't been checked against measurements, and aren't etch rates. They can jump by several eV between coverages, with how well the hole heals. Of about 1,600 whose remaining atoms another calculation also reached, a fifth were over 10% lower with the rest in its lowest known form. RPBE's removal energies can be far below the others'. In one test each on Si, TiN and HfO₂, relaxing the slabs in RPBE at its own volume raised them by 1, 5 and 19% (up to 0.65 eV), which closed under a fifth of that difference. A second search, twice as hard and from another seed, ended over 0.05 eV a cell above or below the first in 3 of 78 plain overlayers, and in 33 of 76 rebuilt layers. Those 33 differed by a median 3% of the mean reaction energy (0.04 eV), and four by over 10%. On the same structures and one k-point, VASP differed from our DFT code by a mean 0.7% in both 173 reaction energies (0.01 eV) and 100 removal energies (0.03 eV).", "lowest_structure_in_r²SCAN+rVV10": "The added atoms lie on the surface, and break none of its back bonds.", "reaction_energies_eV (negative is downhill)": [{"reaction": "OH(surface) + HF(g) → F(surface) + H₂O(g)", "mean_from_the_starting_surface": {"r²SCAN+rVV10": -0.24, "RPBE": -0.34, "rev-vdW-DF2": -0.22, "HSE06": -0.28}, "methods_on_its_sign": "they agree", "mean_from_2_to_4_in_the_cell": {"r²SCAN+rVV10": -0.13, "RPBE": -0.16, "rev-vdW-DF2": -0.07, "HSE06": -0.14}}, {"reaction": "OH(surface) + 1/2 F₂(g) → F(surface) + 1/2 O₂(g) + 1/2 H₂(g)", "mean_from_the_starting_surface": {"r²SCAN+rVV10": -0.57, "RPBE": -0.68, "rev-vdW-DF2": -0.51, "HSE06": -0.57}, "methods_on_its_sign": "they agree"}], "taking_off_an_atom": {"about": "The energy to take one atom of the surface into the gas, alone or with ligands from within 5 Å. PET-MAD-S ranked up to 12 unlike atoms that have enough within that reach, mostly with only their own and the nearest others, and DFT relaxed what the easiest of those left behind. That had no further search, so each value is an upper bound on its reaction's energy in this cell. A lone atom was taken from a modified site. Bonds and moves are net changes, since a like atom can drop into the hole. Only these products were tried.", "from_this_surface": [{"leaves_as": "InF₃(g)", "its_unpaired_electrons_in_r²SCAN+rVV10": 0, "energy_eV": {"r²SCAN+rVV10": 6.29, "RPBE": 4.02, "rev-vdW-DF2": 5.34, "HSE06": 5.38}, "methods_on_the_sign": "they agree", "bonds_cut": {"In–O": 4, "Ga–F": 1, "Zn–F": 2}, "net_bonds_gained_by_the_rest": {"Zn–O": 1, "In–O": -1}, "its_ligands": "It had 2 of its 3 ligands, and took 1 from other atoms.", "atoms_tried": 1, "largest_move_of_the_rest_Å": 1.35}, {"leaves_as": "GaF₃(g)", "its_unpaired_electrons_in_r²SCAN+rVV10": 0, "energy_eV": {"r²SCAN+rVV10": 6.82, "RPBE": 4.38, "rev-vdW-DF2": 5.83, "HSE06": 5.82}, "methods_on_the_sign": "they agree", "bonds_cut": {"Ga–O": 3, "Ga–F": 1, "In–F": 2}, "net_bonds_gained_by_the_rest": {"Ga–O": -1}, "its_ligands": "It had 1 of its 3 ligands, and took 2 from other atoms.", "atoms_tried": 1, "largest_move_of_the_rest_Å": 1.49, "with_the_rest_in_its_lowest_known_form": {"about": "Another calculation reached a lower structure of the remaining atoms, from another starting surface on the same held atoms. Getting there from this one may take several hops, which weren't calculated.", "energy_eV": {"r²SCAN+rVV10": 4.88, "RPBE": 3.05, "rev-vdW-DF2": 4.21, "HSE06": 4.12}}}, {"leaves_as": "ZnF₂(g)", "its_unpaired_electrons_in_r²SCAN+rVV10": 0, "energy_eV": {"r²SCAN+rVV10": 4.2, "RPBE": 2.84, "rev-vdW-DF2": 3.58, "HSE06": 3.66}, "methods_on_the_sign": "they agree", "bonds_cut": {"Zn–O": 3, "In–F": 1, "Zn–F": 1}, "net_bonds_gained_by_the_rest": {"Ga–O": 2, "In–O": 1}, "its_ligands": "It had 1 of its 2 ligands, and took 1 from other atoms.", "atoms_tried": 4, "largest_move_of_the_rest_Å": 1.06}]}, "the_modified_layer": {"about": "All in r²SCAN+rVV10, as means over each group. For the surface's own atoms, two numbers are the values before and after the modification. Bonds are judged by distance. A back bond joins two of the starting surface's atoms, other than H and terminal groups, and counts as broken once it's 25% longer or another atom has gone into it. ICOHP (more negative for a stronger covalent bond, and not a bond energy) and the bond order ICOBI come from our DFT code's own, still provisional projection, and compare only between bonds of the same elements. Bader's charges are left out where their basins are in doubt. Löwdin's depend on the projection, and show only trends.", "added_atoms": [{"atoms": "1 F, bonded to 1 Ga", "height_over_those_Å": 1.17, "Bader_charge_e": -0.75, "Löwdin_charge_e": -0.51, "F–Ga": {"length_Å": 1.764, "ICOHP_eV": -6.91, "ICOBI": 0.65}}, {"atoms": "1 F, bonded to 1 In", "height_over_those_Å": 1.05, "Bader_charge_e": -0.75, "Löwdin_charge_e": -0.57, "F–In": {"length_Å": 2.01, "ICOHP_eV": -4.95, "ICOBI": 0.5}}, {"atoms": "1 F, bonded to 1 Ga and 1 In", "height_over_those_Å": 0.98, "Bader_charge_e": -0.75, "Löwdin_charge_e": -0.47, "F–In": {"length_Å": 2.18, "ICOHP_eV": -2.92, "ICOBI": 0.29}, "F–Ga": {"length_Å": 1.871, "ICOHP_eV": -5.08, "ICOBI": 0.45}}, {"atoms": "1 F, bonded to 2 Zn", "height_over_those_Å": 1.11, "Bader_charge_e": -0.75, "Löwdin_charge_e": -0.71, "F–Zn": {"length_Å": 1.925, "ICOHP_eV": -1.72, "ICOBI": 0.19}}], "lowest_and_highest_added_atom_over_the_starting_top_Å": [-1.74, -0.72], "mean_distance_to_the_nearest_like_added_atom_Å": {"F": 3.45}, "the_surface's_atoms": [{"atoms": "2 Ga, bonded to 1 F of the added atoms", "rise_Å": -0.02, "Bader_charge_e": [1.96, 1.99], "change_of_Löwdin_charge_e": 0.07, "back_bonds_an_atom": {"before": 3.5, "kept": 3.0, "lost_in_the_exchange": 0.5}, "kept_back_bonds": {"to": "O", "length_Å": [1.843, 1.838], "ICOHP_eV": [-6.31, -6.38], "ICOBI": [0.66, 0.671]}}, {"atoms": "1 In, bonded to 2 F of the added atoms", "rise_Å": 0.03, "Bader_charge_e": [1.98, 2.04], "change_of_Löwdin_charge_e": 0.09, "back_bonds_an_atom": {"before": 6.0, "kept": 4.0, "lost_in_the_exchange": 2.0}, "kept_back_bonds": {"to": "O", "length_Å": [2.214, 2.202], "ICOHP_eV": [-3.18, -3.25], "ICOBI": [0.379, 0.389]}}, {"atoms": "2 Zn, bonded to 1 F of the added atoms", "rise_Å": 0.01, "Bader_charge_e": [1.33, 1.37], "change_of_Löwdin_charge_e": 0.03, "back_bonds_an_atom": {"before": 4.0, "kept": 3.0, "lost_in_the_exchange": 1.0}, "kept_back_bonds": {"to": "O", "length_Å": [1.979, 1.969], "ICOHP_eV": [-1.65, -1.67], "ICOBI": [0.213, 0.221]}}], "broken_back_bonds_in_the_cell": 0}, "levels_eV": {"about": "The edges are the highest filled and lowest empty levels on the mesh, from the vacuum over the top face. The whole slab's are often states of its untreated back, so the upper half's take only levels with a third or more of their weight above about the starting slab's middle, and can jump by 1 eV or more as a level crosses that share. They are a thin slab's, which may be surface states, and aren't the bulk's ionisation energy or electron affinity.", "edges": {"r²SCAN+rVV10": {"before": {"whole_slab": [-6.23, -4.21], "upper_half": [-6.33, -4.21]}, "after": {"whole_slab": [-7.14, -5.16], "upper_half": [-7.45, -5.16]}}, "HSE06": {"before": {"whole_slab": [-6.98, -3.91], "upper_half": [-7.24, -3.91]}, "after": {"whole_slab": [-7.91, -4.87], "upper_half": [-8.37, -4.87]}}}, "rise_of_the_vacuum_level_over_the_held_atoms'_potential": {"r²SCAN+rVV10": 0.94, "RPBE": 0.91, "rev-vdW-DF2": 0.93, "HSE06": 0.96}}, "other_structures": {"others_that_r²SCAN+rVV10_relaxed_to_within_0.01_to_0.2_eV_a_cell": 8, "some_with_other_sites_or_bonds (which needn't be the next lowest)": [{"r²SCAN+rVV10_energy_above_this_one_eV_a_cell": 0.02, "added_atoms": "2 F bonded to 2 Zn; 1 F bonded to 1 Ga; 1 F bonded to 1 Ga and 1 In. Broken bonds of the surface's own: 0."}, {"r²SCAN+rVV10_energy_above_this_one_eV_a_cell": 0.08, "added_atoms": "1 F bonded to 1 Ga; 1 F bonded to 1 Ga and 1 In, with at least one of those over 0.6 Å above it; 1 F bonded to 1 In; 1 F bonded to 2 Zn. Broken bonds of the surface's own: 0."}]}, "structure": {"about": "Relaxed in r²SCAN+rVV10, in Cartesian Å, and without its 61 deepest atoms.", "cell": [[10.829, 0.0, 0.0], [0.318, 10.751, 0.0], [0.0, 0.0, 32.0]], "added": ["F 10.19 10.04 13.23", "F 2.40 0.88 12.84", "F 5.97 10.00 12.59", "F 3.73 3.72 12.21"], "others": ["H 0.78 4.24 13.78", "O 0.61 3.87 12.90", "H 9.72 2.94 12.85", "O 10.25 6.48 12.78", "O 7.23 5.10 12.73", "H 3.75 9.47 12.49", "O 8.94 2.49 12.48", "Zn 10.26 8.35 12.29", "Ga 8.45 6.31 12.26", "Zn 9.46 0.66 11.96", "O 3.19 9.02 11.84", "O 8.30 8.06 11.80", "In 1.95 2.53 11.79", "Ga 7.81 3.74 11.69", "Ga 0.18 5.20 11.54", "Ga 7.16 9.44 11.42", "Zn 1.84 10.23 11.16", "O 0.39 1.14 11.14", "O 6.44 2.80 10.89", "O 9.19 5.02 10.88", "O 7.97 0.04 10.85", "O 1.39 6.43 10.78", "O 0.29 8.99 10.70", "H 1.14 7.38 10.68", "Ga 4.70 3.30 10.67", "O 1.08 3.91 10.35", "O 3.51 1.95 10.29", "Zn 4.16 8.65 10.25", "O 6.11 8.59 10.14", "O 4.34 4.64 9.50", "In 7.33 1.44 9.41", "In 10.69 2.15 9.41", "O 2.82 10.24 9.35", "O 8.81 3.00 9.31", "In 2.41 5.45 9.23", "O 7.18 5.71 9.23"]}, "run_times": ["r²SCAN+rVV10 relaxation of the starting surface in our DFT code, with other functionals' single points, 2 runs (105 atoms): 732 to 1,729 s each on 16 vCPUs (AMD EPYC, Intel Xeon).", "r²SCAN+rVV10 relaxations of a gas in our DFT code, with other functionals' single points, 8 runs (2 to 4 atoms): 29 to 1,851 s each on 8 vCPUs (AMD EPYC, Intel Xeon).", "r²SCAN+rVV10 relaxations with the treatment undone, in our DFT code (105 atoms): 825 s on 16 vCPUs (AMD EPYC).", "HSE06 single points in our DFT code, from r²SCAN+rVV10's states, 2 runs (101 to 105 atoms): 1,409 to 2,448 s each on 32 vCPUs (AMD EPYC 9755, Intel Xeon).", "basin hopping on the learned potentials PET-MAD-XS and PET-MAD-S (1.6), 2 runs (101 atoms): 1,370 to 1,429 s each on 16 vCPUs (AMD EPYC).", "r²SCAN+rVV10 relaxations of a coverage's candidates in our DFT code, with other functionals' single points (101 atoms): 2,049 s on 16 vCPUs (AMD EPYC).", "relaxations with a learned potential, and not DFT (101 atoms): 2 s on one shared H100.", "r²SCAN+rVV10 relaxations of the surfaces that products leave behind, in our DFT code, with other functionals' single points (97 atoms): 3,678 s on 16 vCPUs (Intel Xeon)."]}